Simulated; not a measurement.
{"formula": "La4Os6O19", "space_group": "I23", "property": "surface energy and work function", "of": {"face": "(1 1 0)", "terminations": ["O, with La2O3 at 0.39 Å beneath it as cut", "Os, with O at 0.79 Å beneath it as cut"]}, "method": {"name": "r²SCAN on a slab", "program": "dft", "known_error": "In our r²SCAN tests on four faces of Fe and Ni, work functions were 0.25 to 1.0 eV too low, and Fe's mean surface energy matched measurement; other magnets' are untested."}, "notes": ["The slab was started in the crystal's magnetic order, and no other was tried at the face.", "The surface stress is rough: in our test on one face of a metal, it went from 0.8 to 1.9 N/m with the mesh and the thickness.", "The moments are sizes, for each element's outermost atoms, however deep those lie. Each is within a sphere whose radius is about 0.4 of its atom's shortest bond, so a change in that bond at the face changes the value by that alone.", "The cut breaks 13.8 La–O (2.50 to 2.94 Å), 6.9 Os–O (1.95 to 2.02 Å) and 1.7 Os–Os (2.45 Å) bonds per nm², for the two new faces together.", "The slab's two sides differ, so its energy and stress are their means, and any pair of numbers is in the order of the terminations.", "The slab is bare and stoichiometric. A learned potential (PET-OMat) chose its cut and starting positions, from which r²SCAN relaxed it, with its middle held. A reconstruction may have been missed, and no other thickness was tried.", "The values leave out spin–orbit coupling.", "The remaining notes are on the crystal's structure and ground state.", "Without a U, r²SCAN can turn an insulating oxide or halide with moments into a metal.", "The magnetic orders were compared without spin–orbit coupling, which is strong on Os, and can change which is lowest.", "r²SCAN can give a metal moments that are too large, or that the real one lacks, and can choose the wrong order."], "caution": "The crystal's structure or ground state is in some doubt; see the notes after the results.", "structure": {"cell": {"a": 9.048}, "sites": [["La", "8c", 0.1594, 0.1594, 0.1594], ["Os", "12e", 0.3649, 0.5, 0], ["O", "2a", 0, 0, 0], ["O", "12d", 0.3237, 0, 0], ["O", "24f", 0.0226, 0.3441, 0.7169]], "relaxed_in": "r²SCAN", "starting_structure": "a measured one from the Crystallography Open Database", "slab": {"atoms": 58, "thickness_A": 12.8, "surface_cell": {"a": 7.84, "b": 7.84, "gamma": 109.5}}}, "values": {"mean_surface_energy_J_per_m2": 1.38, "work_function_eV": [3.55, 4.58], "mean_tensile_surface_stress_averaged_over_directions_N_per_m": 0.7, "outer_atoms_move_out_from_slab_middle_A": [{"O": -0.07}, {"Os": -0.88}], "moment_within_spheres_of_topmost_atoms_μB": [{"Os": 0.72}, {"Os": 0.07}], "their_moment_within_spheres_in_the_crystal_μB": [{"Os": 0.63}, {"Os": 0.63}]}, "ground_state": {"method": "r²SCAN", "program": "dft", "energy_above_hull_meV_per_atom": 0, "magnetic_order": "ferrimagnetic"}, "notes_on_the_results": {"notes": ["Another cut of this face gives 1.44 J/m², as the mean of its two sides.", "The remaining notes are on the crystal's structure and ground state.", "In its magnetic order, a distortion shifts atoms by up to 0.01 Å, which is averaged out in the structure that is given.", "Spin–orbit coupling takes the ground state's density of states at the Fermi level from 0.03 to 0.09 per eV per atom."]}, "run_times": {"this_property": ["The learned potential PET-OMat, first guess at the structure, which DFT may not use (29 atoms): 11 s on 4 vCPUs (AMD EPYC).", "The learned potential PET-OMat, screening and relaxations of candidate slabs, 4 runs: from 2.9 min (at most 96 atoms, 1 face) to 8.7 min (at most 159 atoms, 4 faces) on 16 vCPUs (AMD EPYC), summing to 19 min.", "r²SCAN relaxation in a fixed cell, 4 runs (spin-polarised, cell with vacuum): from 4.5 min (58 atoms, 25 k-points, 9 steps) to 21 min (87 atoms, 15 k-points, 20 steps) on 16 vCPUs (AMD EPYC), summing to 49 min.", "r²SCAN relaxation in a fixed cell (87 atoms, 16 k-points, spin-polarised, cell with vacuum, 8 steps): 12 s on one H100 GPU.", "r²SCAN single point, 5 runs (spin-polarised): from 3.2 min (58 atoms, 49 k-points, cell with vacuum) to 8.1 min (87 atoms, 35 k-points, cell with vacuum) on 16 vCPUs (AMD EPYC), summing to 27 min.", "r²SCAN single point, 3 runs (spin-polarised): from 9 s (29 atoms, 539 k-points) to 24 s (87 atoms, 35 k-points, cell with vacuum) on one H100 GPU, summing to 43 s.", "r²SCAN single point with band energies (87 atoms, 35 k-points, bands at 17 k-points, spin-polarised, cell with vacuum): 10 min on 16 vCPUs (AMD EPYC).", "Together these used 28 vCPU-hours and 55 s of an H100.", "These runs were for 5 cuts of its faces together."]}}